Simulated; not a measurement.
{"formula": "TlSn2VCl8", "space_group": "P-1", "property": "refractive index and optical absorption", "method": {"name": "r²SCAN+U+rVV10 by independent particles, moved to HSE06's gap, without excitons, local fields, phonons or spin–orbit coupling", "program": "dft", "known_error": "We have no test on magnets, and in our tests on 54 other crystals with direct gaps over 1.2 eV, it missed the refractive index measured below the gap by 3% on average."}, "notes": ["In a magnet one shift for all transitions is crude, and those within an ion's own shell, which colour many such crystals, are missing. If p, d or f levels of Tl form a band edge, spin–orbit coupling mixes them, which can brighten a weak or forbidden transition, though not one that parity forbids, and can shrink the spread between polarisations.", "HSE06 can hold up moments and open a false gap in a compound that is really a metal, as many with one d electron or a mixed valence are.", "The onsets share the error of HSE06's gap. In our tests on 44 magnetic insulators of 3d metals, HSE06 missed the measured gap, mostly an edge of absorption, by 0.7 eV on average, and was usually too wide.", "Coordinates of k are in the reciprocal axes of the conventional cell.", "The remaining notes are on the crystal's structure and ground state.", "In our tests on five chlorides and bromides, the gap in r²SCAN with a U was up to 1.5 eV too narrow.", "r²SCAN+U+rVV10 can choose the wrong magnetic order, or give one to a crystal that really has none."], "caution": "The crystal's structure or ground state is in some doubt; see the notes after the results.", "structure": {"cell": {"a": 6.403, "b": 6.46, "c": 8.255, "alpha": 90.77, "beta": 108.57, "gamma": 97.22}, "sites": [["Tl", "1a", 0, 0, 0], ["Sn", "2i", 0.3625, 0.4553, 0.7318], ["V", "1b", 0, 0, 0.5], ["Cl", "2i", 0.0991, 0.7056, 0.3847], ["Cl", "2i", 0.2141, 0.2158, 0.3686], ["Cl", "2i", 0.2508, 0.5504, 0.9983], ["Cl", "2i", 0.3309, 0.0419, 0.7626]], "relaxed_in": "r²SCAN+U+rVV10 (U = 1 eV on V)", "starting_structure": "a calculated one from the Alexandria database"}, "values": {"refractive_index_at_long_wavelengths": 2.04, "electronic_permittivity": 4.15, "refractive_index_at_589_nm": 2.11, "refractive_index_at_589_nm_by_polarisation": {"at 40° from a": 2.04, "at 34° from c": 2.12, "at 42° from b": 2.17}, "birefringence_at_long_wavelengths": 0.104, "birefringence_at_589_nm": 0.126, "abbe_number": null, "onset_of_direct_absorption_at_1_per_μm_eV": 3.03, "onset_above_band_gap_eV": 0.66, "onset_of_direct_absorption_at_10_per_μm_eV": 4.75, "direct_absorption_at_589_nm_per_μm": 0, "efficiency_of_an_ideal_solar_cell_0.5_μm_thick_by_direct_absorption_percent": 6.4}, "ground_state": {"method": "r²SCAN+U+rVV10", "program": "dft", "energy_above_hull_meV_per_atom": 45, "magnetic_order": "ferromagnetic", "kind_of_order_is_decided_in_this_method": false}, "notes_on_the_results": {"notes": ["Every transition is moved up by 1.13 eV, which makes the least direct gap 2.48 eV, as in HSE06. The band gap in HSE06 is 2.38 eV, and without phonons nothing is absorbed between the two.", "The transition across r²SCAN+U+rVV10's least direct gap, at a point near k = (0.05, −0.03, 0.3), is weak: its Kane energy 2|p|²/m is 0.01 eV, as a mean over polarisations. No transition at that point up to 3.0 eV higher has a mean Kane energy of 1 eV.", "Direct absorption that is under 1 per μm, but can still matter in a thick piece, begins at the least direct gap of 2.48 eV.", "Some polarisation reaches 1 per μm at 2.57 eV, and at 3.66 eV all of them do, a spread of 1.09 eV. The first polarisation lies at 25° from c and the last at 27° from a, 84° apart. In between, the strongest absorption falls back to 0.30 per μm, at 2.76 eV.", "Up to 9 eV, the mean ε₂, smoothed by 0.1 eV, has peaks of 0.61 at 3.7 eV and 7.3 at 6.7 eV.", "The mean index rises by 0.0814 from 656 to 486 nm, for an Abbe number of 13.7, which doesn't count, since the crystal absorbs at or near those wavelengths.", "Sunlight (AM1.5G) offers 7.8 mA/cm² above the band gap of 2.38 eV, of which a film 500 nm thick on a mirror, with no reflection at its front, absorbs 3.4 by direct transitions. With only the radiative loss of a perfect absorber with that gap, a film's efficiency would be 6.4%.", "The remaining notes are on the crystal's structure and ground state.", "The crystal's relaxation moved far from the starting structure.", "The magnetic order is undecided, since the lowest states are too close to rank with confidence.", "The gap depends on the order: in r²SCAN+U+rVV10 and on the same k-points, another state, with opposed spins and no net moment, has a gap that is 0.13 eV wider."]}, "run_times": {"this_property": ["HSE06 single point with band energies (12 atoms, 24 k-points, bands at 6 k-points, spin-polarised): 1.9 min on 16 vCPUs (Intel Xeon).", "r²SCAN+U+rVV10 single point with independent-particle optics (12 atoms, 144 k-points, 36-point k-mesh for the optics, 119 bands, k·p interpolation between the k-points, spin-polarised): 81 s on 16 vCPUs (Intel Xeon).", "r²SCAN+U+rVV10 single point with independent-particle optics (12 atoms, 144 k-points, 1 k-point for the optics, 24 empty bands, spin-polarised): 93 s on 16 vCPUs (Intel Xeon).", "Together these used 78 vCPU-minutes."]}}